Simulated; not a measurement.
{"series": "AlH(CH3)2Cl* + RuCl(CO)3* → Al(CH3)2Cl* + RuHCl(CO)3*, on the clean faces of conductors", "what_changes": "the face", "about": "These values are gathered from the members' own records, and the series may have further members that aren't given here. A pair of members is compared in the methods that have both. The methods disagree on it if two put it in opposite orders, each by more than any stated margin, and it's otherwise too close to tell if one is within that margin. Signs are counted likewise. A percentage is null where the mean size is within the margin. Agreement between methods doesn't show that they're right.", "quantities": [{"quantity": "the reaction's energy, in eV", "methods_and_checks": ["Plane-wave PAW DFT. rev-vdW-DF2 made the structures and vibrations, from starts that learned potentials proposed, and r²SCAN+rVV10, optB88-vdW and RPBE are single points on those structures. optB88-vdW is close kin to rev-vdW-DF2, so their agreement shows little, and RPBE has no dispersion, so it binds large fragments too weakly. A star marks what is adsorbed. Each fragment is alone in its cell on a clean face, where a film that grows is crowded and rough. Energies are electronic, with no zero-point energy unless they say so. Against 9 binding energies of H, O and small molecules on Ru, Rh and Ir, derived from measurements, the mean absolute error was 0.33 eV (29% of the mean size) in rev-vdW-DF2, 0.49 (43%) in r²SCAN+rVV10, 0.33 (29%) in optB88-vdW and 0.29 (25%) in RPBE. In rev-vdW-DF2, all of them were too strong. RPBE's error is mostly that of NH₃ and two alkanes, which it binds too weakly or not at all. In rev-vdW-DF2, 7 differences between them of over 0.2 eV (0.61 on average) were 25% off, and 100% had the right sign. So rev-vdW-DF2 missed our pass mark (0.2 eV and 25%, with differences under 50% off and 85% right in sign). Trends between faces are barely tested. No measured case had a halogen, a precursor or a large ligand, or was on Mo or a compound. In all 26 whole reactions that were checked against tabulated enthalpies (of metal halides, carbonyls and RuO₄), all four methods put the way from the gaseous precursor to the film too far uphill, by a mean 1.6 to 1.9 eV a molecule (47% to 57% of the mean size). Their spread doesn't show this error, and how it's shared among the steps is unknown."], "members": [{"member": "RuAl(100)", "rev-vdW-DF2": 0.41, "r²SCAN+rVV10": 0.45, "optB88-vdW": 0.31, "RPBE": 0.04}, {"member": "RuAl(110)", "rev-vdW-DF2": 0.03, "r²SCAN+rVV10": 0.08, "optB88-vdW": -0.02, "RPBE": -0.06}]}, {"quantity": "the barrier, as the rise from the reactants to the highest of them, the top and the products, in eV"}]}